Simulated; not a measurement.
{"formula": "LiInGaI3", "space_group": "P2_1/m", "property": "relaxed structure and formation energy", "method": {"name": "r²SCAN+rVV10", "program": "our DFT code"}, "notes": ["A learned potential took the relaxation's first steps, and DFT finished it. No distortion of lower symmetry was looked for, except any that an order of spins or orbitals brings, so the crystal may be unstable against one.", "The values with spin–orbit coupling rest on a further run, with no atom moved. All the others leave it out. In our tests on six compounds, our DFT code and VASP differed by 0.01 eV per atom on average in the coupling's effect on the formation energy.", "The hull is built from a list of measured and predicted phases of these elements, in the same method. Most of those were relaxed by a learned potential and then loosely by DFT, which in a few left the potential's cell as it was.", "A label such as I1 counts that element's sites, in the structure's order.", "The formation energy is relative to bcc Li, fcc In, α-Ga and solid I₂.", "Our list of phases has no other structure of this formula, so none was compared.", "The gap of a halide in r²SCAN+rVV10 is typically 25 to 35% too narrow, by our tests."], "values": {"formation_energy_eV_per_atom": -0.681, "energy_above_hull_meV_per_atom": 88, "cohesive_energy_eV_per_atom": 2.62, "band_gap_eV": 2.12, "gap_is_direct": false, "least_direct_gap_eV": 2.13, "density_g_per_cm3": 4.41, "volume_Å3_per_atom": 35.94, "magnetic_order": "none", "formation_energy_with_spin_orbit_eV_per_atom": -0.666, "band_gap_with_spin_orbit_eV": 2.07, "least_direct_gap_with_spin_orbit_eV": 2.08, "dimensions_of_bonding": 3, "is_polar": false, "nearest_neighbours_Å": {"Li–I": 2.75, "Ga–I": 3.13, "In–I": 3.35}, "neighbours": {"Li": "4 I (1 at 2.75, 2 at 2.76 and 1 at 2.79 Å) [LiI₄ tetrahedron, angles 105 to 115°]", "In": "7 I at 3.35 to 3.83 Å", "Ga": "6 I at 3.13 to 3.45 Å [GaI₆ octahedron, uneven bonds, angles 86 to 96°]", "I1": "1 Li at 2.75 Å, 2 Ga at 3.25 Å and 3 In (1 at 3.43 and 2 at 3.52 Å)", "I2": "3 Ga (1 at 3.13 and 2 at 3.24 Å) and 2 In at 3.35 Å", "I3": "3 Li (2 at 2.76 and 1 at 2.79 Å), 1 Ga at 3.45 Å and 2 In at 3.83 Å"}, "shortest_distances_of_other_pairs_Å": {"Li–Li": 3.37, "Li–Ga": 3.88}, "lowest_mixture_of_other_formulas": [{"formula": "LiGaI3", "space_group": "P2_1/m", "share_of_atoms": 0.417, "formation_energy_eV_per_atom": -0.88, "structure_is_from": "the Materials Project"}, {"formula": "InI", "space_group": "Cmcm", "share_of_atoms": 0.333, "formation_energy_eV_per_atom": -0.522, "structure_is_from": "the Materials Project"}, {"formula": "LiI", "space_group": "Fm-3m", "share_of_atoms": 0.167, "formation_energy_eV_per_atom": -1.365, "structure_is_from": "the Materials Project"}, {"formula": "Ga", "share_of_atoms": 0.083}], "energy_above_that_mixture_meV_per_atom": 88}, "structure": {"cell": {"a": 9.294, "b": 4.667, "c": 10.202, "beta": 102.98}, "sites": [["Li", "2e", 0.0941, 0.25, 0.1045], ["In", "2e", 0.1865, 0.25, 0.7207], ["Ga", "2e", 0.6577, 0.25, 0.6357], ["I", "2e", 0.1016, 0.25, 0.3752], ["I", "2e", 0.5694, 0.25, 0.3212], ["I", "2e", 0.7944, 0.25, 0.9789]], "relaxed_in": "r²SCAN+rVV10", "before_relaxation": {"source": "a calculated one from the Alexandria database", "space_group": "P2_1/m", "cell": {"a": 9.747, "b": 4.686, "c": 10.464, "beta": 101.29}, "sites": [["Li", "2e", 0.0889, 0.25, 0.0994], ["In", "2e", 0.1808, 0.25, 0.7053], ["Ga", "2e", 0.6559, 0.25, 0.6451], ["I", "2e", 0.1039, 0.25, 0.3663], ["I", "2e", 0.5775, 0.25, 0.3371], ["I", "2e", 0.8043, 0.25, 0.9871]]}}, "notes_on_the_results": {"notes": ["Through its 4 I, Li shares edges with 2 Li, 3 In and 2 Ga, and corners with 2 Li (Li–I–Li 115°), 3 In and 1 Ga. Through its 7 I, In shares faces with 2 In, edges with 3 Li, 2 In and 4 Ga, and corners with 3 Li and 6 Ga. Through its 6 I, Ga shares edges with 2 Li, 4 In and 4 Ga, and corners with 1 Li and 6 In.", "No moments survive from a start with parallel spins.", "The band gap is indirect, from Γ to a point near k = (0.09, 0, −0.09). At their nearest, the two edges' k-points lie 0.07 Å⁻¹ apart. The least direct gap lies at a point near k = (0.06, 0, −0.07). Here k is in the reciprocal axes of the conventional cell."], "on_the_method": {"known_error": "On compounds with a large volume per atom in our tests, it missed measured formation enthalpies by 0.06 eV per atom and volumes by 1.7% on average. Its competing phases and elements may have used any of our builds. Put on one zero, their energies agreed within 0.13 meV per atom in nine of ten, but about one magnetic run in fifty ended in another state."}}, "run_times": {"relaxation_and_ground_state": ["The learned potential PET-MAD, first guess at the structure, which DFT may not use (12 atoms): 9 s on 4 vCPUs (AMD EPYC).", "Our DFT code, r²SCAN+rVV10 single point, 2 runs (12 atoms): 11 s (16 k-points) and 29 s (24 k-points, spin-polarised) on 4 vCPUs (Intel Xeon).", "Our DFT code, r²SCAN+rVV10 relaxation, 2 runs (12 atoms): 8 s (24 k-points, 9 steps) and 16 s (90 k-points, 2 steps) on 16 vCPUs.", "Our DFT code, r²SCAN+rVV10 single point with band energies, 3 runs (12 atoms, 24 k-points): from 9 s (bands at 39 k-points) to 32 s (bands at 77 k-points) on 16 vCPUs (Intel Xeon), summing to 55 s.", "Our DFT code, r²SCAN+rVV10 single point with band energies (12 atoms, 24 k-points, bands at 15 k-points): 18 s on 4 vCPUs (Intel Xeon).", "Our DFT code, r²SCAN+rVV10+SOC single point with band energies (12 atoms, 16 k-points, bands at 15 k-points): 25 s on 16 vCPUs (Intel Xeon).", "Together these used 32 vCPU-minutes."]}}